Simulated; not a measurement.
{"formula": "WSb3(PO4)6", "space_group": "R3", "property": "electric field gradients and quadrupole couplings", "method": {"name": "r²SCAN+U (U = 3 eV on W)", "program": "dft", "known_error": "In our tests on 74 crystals, none a known magnet or with a U, 83 quadrupole couplings lay typically 10% from the measured ones, but small ones can be far off, and in four salts with nearly degenerate d orbitals Fe's Mössbauer splittings were mostly 1.6 to 3 times too large."}, "notes": ["The gradients are for atoms at rest. Vzz is the tensor's principal value of largest size. A coupling is the size of eQVzz/h, for the isotope's tabulated quadrupole moment Q (Stone, IAEA, INDC(NDS)-0833, 2021). A site's number counts its element's sites in the structure's order.", "Spin–orbit coupling is left out, which can move the gradients at and beside W and Sb. In our tests it moved some heavy elements' by next to nothing, and Bi's in Bi₂Se₃ by over half.", "We haven't compared a gradient at W with measurement, so the known error doesn't cover it.", "The gradients are those of the magnetic state, whose order, uneven filling of the orbitals or slight distortion can give a site a gradient or an asymmetry that the structure's symmetry forbids. Where it makes a site's atoms differ, the largest is given. An NQR line leaves out the hyperfine field of that order, which would split it.", "The remaining notes are on the crystal's structure and ground state.", "r²SCAN+U can choose the wrong magnetic order, or give one to a crystal that really has none."], "caution": "Some of these results are doubtful; see the notes after them.", "structure": {"cell": {"a": 8.547, "c": 22.842}, "sites": [["W", "3a", 0, 0, 0.0037], ["Sb", "3a", 0, 0, 0.2113], ["Sb", "3a", 0, 0, 0.497], ["Sb", "3a", 0, 0, 0.7106], ["P", "9b", 0.013, 0.2836, 0.1068], ["P", "9b", 0.0391, 0.6699, 0.2692], ["O", "9b", 0.0506, 0.2092, 0.1634], ["O", "9b", 0.1017, 0.2537, 0.7672], ["O", "9b", 0.0675, 0.203, 0.0539], ["O", "9b", 0.0488, 0.8076, 0.5455], ["O", "9b", 0.1828, 0.7504, 0.3155], ["O", "9b", 0.1717, 0.7125, 0.9263], ["O", "9b", 0.1789, 0.7174, 0.6255], ["O", "9b", 0.1458, 0.4864, 0.1062]], "relaxed_in": "r²SCAN+U (U = 3 eV on W)", "starting_structure": "a calculated one from the Materials Project"}, "values": {"sites": {"W": {"Vzz_1e21_V_per_m2": 1.57, "asymmetry": 0.0}, "Sb1": {"Vzz_1e21_V_per_m2": 0.6, "asymmetry": 0.0, "Vzz_axis": "along c", "isotope": "121Sb", "quadrupole_coupling_size_MHz": 7.88, "highest_NQR_line_MHz": 2.36}, "Sb2": {"Vzz_1e21_V_per_m2": -5.51, "asymmetry": 0.0, "Vzz_axis": "along c", "isotope": "121Sb", "quadrupole_coupling_size_MHz": 72.3, "highest_NQR_line_MHz": 21.7}, "Sb3": {"Vzz_1e21_V_per_m2": -1.67, "asymmetry": 0.0, "Vzz_axis": "along c", "isotope": "121Sb", "quadrupole_coupling_size_MHz": 21.9, "highest_NQR_line_MHz": 6.57}, "P1": {"Vzz_1e21_V_per_m2": -4.2, "asymmetry": 0.7}, "P2": {"Vzz_1e21_V_per_m2": -4.23, "asymmetry": 0.95}, "O1": {"Vzz_1e21_V_per_m2": 13.5, "asymmetry": 0.24, "isotope": "17O", "quadrupole_coupling_size_MHz": 8.38, "highest_NQR_line_MHz": 2.49}, "O2": {"Vzz_1e21_V_per_m2": 8.77, "asymmetry": 0.35, "isotope": "17O", "quadrupole_coupling_size_MHz": 5.43, "highest_NQR_line_MHz": 1.59}, "O3": {"Vzz_1e21_V_per_m2": 10.3, "asymmetry": 0.13, "isotope": "17O", "quadrupole_coupling_size_MHz": 6.37, "highest_NQR_line_MHz": 1.9}, "O4": {"Vzz_1e21_V_per_m2": 10.8, "asymmetry": 0.34, "isotope": "17O", "quadrupole_coupling_size_MHz": 6.69, "highest_NQR_line_MHz": 1.96}, "O5": {"Vzz_1e21_V_per_m2": 9.73, "asymmetry": 0.28, "isotope": "17O", "quadrupole_coupling_size_MHz": 6.02, "highest_NQR_line_MHz": 1.78}, "O6": {"Vzz_1e21_V_per_m2": 13.5, "asymmetry": 0.43, "isotope": "17O", "quadrupole_coupling_size_MHz": 8.38, "highest_NQR_line_MHz": 2.43}, "O7": {"Vzz_1e21_V_per_m2": 10.0, "asymmetry": 0.05, "isotope": "17O", "quadrupole_coupling_size_MHz": 6.2, "highest_NQR_line_MHz": 1.86}, "O8": {"Vzz_1e21_V_per_m2": 11.6, "asymmetry": 0.5, "isotope": "17O", "quadrupole_coupling_size_MHz": 7.21, "highest_NQR_line_MHz": 2.07}}}, "ground_state": {"method": "r²SCAN+U", "program": "dft", "energy_above_hull_meV_per_atom": 45, "magnetic_order": "ferromagnetic", "kind_of_order_is_decided_in_this_method": false}, "notes_on_the_results": {"notes": ["By Löwdin's projections, Sb1's p orbital along the axis of Vzz holds 0.55 electrons, and the two across it 0.55 each on average; Sb2's p orbital along the axis of Vzz holds 0.55 electrons, and the two across it 0.51 each on average; Sb3's p orbital along the axis of Vzz holds 0.48 electrons, and the two across it 0.46 each on average. These counts move charge from anions to cations, so they compare only between sites with like neighbours, and to about 0.03 electron. In our tests an imbalance of under 0.2 electron followed the gradient poorly.", "Where the asymmetry is near 1, Vzz's sign and axis say little.", "The remaining notes are on the crystal's structure and ground state.", "The crystal's relaxation moved far from the starting structure.", "Started from a learned potential's guess instead, DFT relaxes the crystal into another form, with space group P1 and 13.77 Å³ per atom, which is 23 meV per atom lower, and which the energy above the hull doesn't count.", "The magnetic order is undecided, since the lowest states are too close to rank with confidence. The spins lie 8.5 Å or more apart and hardly couple, so they would be paramagnetic at all but the lowest temperatures.", "The gap depends on the order: in r²SCAN+U and on the same k-points, another state, with opposed spins and no net moment, has a gap that is 0.07 eV wider.", "Where a spin is spread over several atoms, as here, the gap in r²SCAN+U was mostly from a tenth to nearly all of HSE06's in our tests."]}, "run_times": {"this_property": ["r²SCAN+U single point with electric field gradients (34 atoms, 108 k-points, spin-polarised): 55 s on 16 vCPUs (AMD EPYC).", "r²SCAN+U single point (34 atoms, 108 k-points, spin-polarised): 63 s on 16 vCPUs (AMD EPYC).", "Together these used 31 vCPU-minutes."]}}